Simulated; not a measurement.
{"formula": "C16H24CoN2O14S2", "space_group": "P-1", "property": "effective masses", "method": {"name": "r²SCAN+rVV10 without spin–orbit coupling or phonons, as the bare bands' conductivity masses, averaged over each edge's carriers at 300 K", "program": "The DFT code and BoltzTraP2 26.3.1"}, "notes": ["A carrier's mass is the harmonic mean over directions.", "The distance to the next band is the least at one k-point, among the states within 0.1 eV of the edge.", "A density-of-states mass is that of one band with both spins which would hold as many carriers.", "The moments are held in their order, which a real crystal may have lost at 300 K. Another order, even of nearly the same energy, can halve or double a heavy mass.", "Values are capped at 50 mₑ. A heavier mass is only rough, and the interpolation's noise can make it far too light.", "Coordinates of k are in the reciprocal axes of the conventional cell.", "The remaining notes are on the crystal's structure and ground state.", "Without a U, the gap in r²SCAN+rVV10 of a compound with moments on an open d shell can be several times too narrow.", "r²SCAN+rVV10 can choose the wrong magnetic order, or give one to a crystal that really has none."], "caution": "Some of these results are doubtful; see the notes after them.", "values": {"electron_mass_mₑ": 5.5, "electron_masses_by_direction_mₑ": {"at 5° from [110]": 3.2, "along [1−10]": 4.4, "normal to the ab plane": "over 50"}, "electron_density_of_states_mass_mₑ": 5.4, "effective_density_of_conduction_states_at_300_K_per_cm3": 3.2e+20, "conduction_bottom_at": "zone-boundary point k = (0.5, −0.5, 0)", "distance_to_the_next_conduction_band_of_its_spin_eV": 0.23, "distance_to_the_conduction_bottom_of_the_other_spin_eV": 0.0, "hole_mass_mₑ": "over 50", "hole_masses_by_direction_mₑ": {"at 2° from b": "over 50", "at 15° from the normal to the bc plane": "over 50", "at 2° from the normal to the ab plane": "over 50"}, "hole_density_of_states_mass_mₑ": 15, "effective_density_of_valence_states_at_300_K_per_cm3": 1.4e+21, "valence_top_at": "zone-boundary point k = (0.5, 0, −0.5)", "distance_to_the_next_valence_band_of_its_spin_eV": 0.1, "distance_to_the_valence_top_of_the_other_spin_eV": 0.59}, "structure": {"cell": {"a": 6.991, "b": 7.547, "c": 11.743, "alpha": 103.96, "beta": 101.6, "gamma": 104.46}, "sites": [["N", "2i", 0.1907, 0.7618, 0.3459], ["H", "2i", 0.0208, 0.8845, 0.1943], ["H", "2i", 0.0536, 0.3772, 0.2779], ["H", "2i", 0.1127, 0.677, 0.9667], ["H", "2i", 0.1193, 0.3789, 0.037], ["H", "2i", 0.1091, 0.1786, 0.4117], ["H", "2i", 0.1835, 0.065, 0.8293], ["H", "2i", 0.3933, 0.8881, 0.5788], ["H", "2i", 0.3904, -0.0062, 0.0943], ["H", "2i", 0.3922, 0.1209, 0.008], ["H", "2i", 0.3806, 0.474, 0.2118], ["H", "2i", 0.4018, 0.5221, 0.8445], ["H", "2i", 0.4549, 0.6935, 0.7131], ["Co", "1a", 0, 0, 0], ["C", "2i", 0.1385, 0.444, 0.3733], ["C", "2i", 0.1703, 0.3337, 0.4487], ["C", "2i", 0.2202, 0.6437, 0.4222], ["C", "2i", 0.2853, 0.4206, 0.5719], ["C", "2i", 0.3318, 0.7331, 0.5442], ["C", "2i", 0.3656, 0.622, 0.6189], ["C", "2i", 0.4441, 0.6694, 0.1096], ["C", "2i", 0.4848, 0.4325, 0.8017], ["O", "2i", 0.0101, 0.2822, 0.0511], ["O", "2i", 0.0405, 0.0238, 0.8321], ["O", "2i", 0.0994, 0.6833, 0.2353], ["O", "2i", 0.2567, 0.9377, 0.3911], ["O", "2i", 0.2931, 0.5698, 0.0194], ["O", "2i", 0.3265, 0.0854, 0.069], ["O", "2i", 0.4589, 0.1554, 0.8719], ["S", "2i", 0.3199, 0.2655, 0.6571]], "relaxed_in": "r²SCAN+rVV10", "starting_structure": "a measured one from the Crystallography Open Database"}, "ground_state": {"method": "r²SCAN+rVV10", "program": "dft", "energy_above_hull_meV_per_atom": 266, "magnetic_order": "ferromagnetic", "kind_of_order_is_decided_in_this_method": false}, "notes_on_the_results": {"notes": ["Electrons, whose edge lies at the zone-boundary point k = (0.5, −0.5, 0): 3.19 mₑ at 5° from [110], 4.44 along [1−10] and 480 normal to the ab plane, with a harmonic mean of 5.55. Their density-of-states mass, that of one band with both spins which would hold as many carriers as all their valleys do, is 5.43 mₑ. At the edge's own wavevector, the next band of its spin lies 0.45 eV higher. Among the states within 0.1 eV of the edge, that vertical distance falls to about 0.23 eV. The other spin's edge lies at about the same level.", "The valence band comes within 0.02 eV of its top at the zone-boundary point k = (0.5, −0.5, 0) too.", "Holes, whose edge lies at the zone-boundary point k = (0.5, 0, −0.5): 360 mₑ at 2° from b, 2900 at 15° from the normal to the bc plane and 23000 at 2° from the normal to the ab plane, with a harmonic mean of 950. Their band comes within 0.02 eV of that edge at the zone-boundary point k = (0.5, −0.5, 0), where the gap counts as direct. Their density-of-states mass, that of one band with both spins which would hold as many carriers as all their valleys do, is 14.8 mₑ. At the edge's own wavevector, the next band of its spin lies 0.11 eV lower. Among the states within 0.1 eV of the edge, that vertical distance falls to about 0.10 eV. The other spin's edge lies about 0.59 eV lower.", "HSE06 puts the conduction bottom at zone-boundary point k = (0.5, −0.5, 0.5), so the electrons' masses may differ from these.", "HSE06 puts the valence top at zone-boundary point k = (0.5, −0.5, 0.5), so the holes' masses may differ from these.", "The gap of these bands, 1.06 eV, is well under HSE06's, 2.34, but HSE06 can overstate the gaps of such compounds, so either may be the nearer.", "The remaining notes are on the crystal's structure and ground state.", "Its volume ends 6% smaller than in the measured structure from which it began. The calculation leaves out thermal and zero-point expansion.", "The magnetic order is undecided, since the lowest states are too close to rank with confidence."], "on_the_method": {"known_error": "We have no test on magnets or on crystals of molecules or on bands as narrow as its electrons' and holes', whose masses depend strongly on the functional, and whose real carriers often hop as small polarons."}}, "run_times": {"this_property": ["r²SCAN+rVV10 single point with band energies, 5 runs (59 atoms, 96 k-points, spin-polarised): from 44 s (bands at 1 k-point) to 4.1 min (bands at 320 k-points) on 16 vCPUs, summing to 11 min.", "BoltzTraP2, band interpolation and Boltzmann transport (59 atoms, 6 bands, 326 irreducible k-points): 3 s on 4 vCPUs (AMD EPYC).", "Together these used 2.9 vCPU-hours."]}}